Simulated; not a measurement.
{"formula": "YCu4Si2", "space_group": "Cmmm", "property": "relaxed structure and formation energy", "method": {"name": "r²SCAN", "program": "dft", "known_error": "On alloys and other crystals with few anions or none in our tests, it missed measured formation enthalpies by 0.05 eV per atom and volumes by 1.5% on average. Its competing phases and elements may have used any of our builds. Put on one zero, their energies agreed within 0.13 meV per atom in nine of ten, but about one magnetic run in fifty ended in another state."}, "notes": ["A learned potential took the relaxation's first steps, and DFT finished it. No distortion of lower symmetry was looked for, except any that an order of spins or orbitals brings, so the crystal may be unstable against one.", "The hull is built from a list of measured and predicted phases of these elements, in the same method. Most of those were relaxed by a learned potential and then loosely by DFT, which in a few left the potential's cell as it was.", "In our tests the cohesive energies of 22 transition metals missed by 0.4 eV per atom on average, and a compound carries its elements' errors in proportion.", "The states at the Fermi level are averaged over about 0.1 eV.", "A label such as Cu1 counts that element's sites, in the structure's order.", "The formation energy is relative to hcp Y (ferromagnetic in r²SCAN, unlike the real metal; the moments lower that metal by about 40 meV per Y atom), fcc Cu and diamond Si.", "Our list of phases has no other structure of this formula, so none was compared."], "structure": {"cell": {"a": 3.973, "b": 12.763, "c": 3.99}, "sites": [["Y", "2a", 0, 0, 0], ["Cu", "4i", 0, 0.3122, 0], ["Cu", "4j", 0, 0.189, 0.5], ["Si", "4j", 0, 0.4061, 0.5]], "relaxed_in": "r²SCAN", "before_relaxation": {"source": "a calculated one from the Alexandria database", "space_group": "Cmmm", "cell": {"a": 4.002, "b": 12.916, "c": 4.014}, "sites": [["Y", "2a", 0, 0, 0], ["Cu", "4i", 0, 0.3131, 0], ["Cu", "4j", 0, 0.1877, 0.5], ["Si", "4j", 0, 0.4071, 0.5]]}}, "values": {"formation_energy_eV_per_atom": -0.417, "energy_above_hull_meV_per_atom": 35, "cohesive_energy_eV_per_atom": 4.56, "band_gap_eV": 0.0, "states_at_fermi_level_per_eV_per_atom": 0.27, "unenhanced_sommerfeld_coefficient_mJ_per_K2_per_mol_of_atoms": 0.64, "density_g_per_cm3": 6.55, "volume_Å3_per_atom": 14.45, "magnetic_order": "none", "dimensions_of_bonding": 3, "is_polar": false, "nearest_neighbours_Å": {"Cu–Si": 2.33, "Y–Si": 3.06}, "neighbours": {"Y": "8 Si at 3.06 Å and 8 Cu (4 at 3.11 and 4 at 3.13 Å)", "Cu1": "2 Si at 2.33 Å, 8 Cu (4 at 2.54 and 4 at 2.82 Å) and 2 Y at 3.11 Å", "Cu2": "2 Si at 2.33 Å, 8 Cu (2 at 2.52, 2 at 2.54 and 4 at 2.82 Å) and 2 Y at 3.13 Å [1 more Si at 2.77 Å]", "Si": "4 Cu at 2.33 Å, 1 Si at 2.40 Å and 4 Y at 3.06 Å [1 more Cu at 2.77 Å]"}, "shortest_distances_of_other_pairs_Å": {"Y–Y": 3.97}, "lowest_mixture_of_other_formulas": [{"formula": "YCu2Si2", "space_group": "I4/mmm", "share_of_atoms": 0.714, "formation_energy_eV_per_atom": -0.632, "structure_is_from": "the Materials Project"}, {"formula": "Cu", "share_of_atoms": 0.286}], "energy_above_that_mixture_meV_per_atom": 35}, "notes_on_the_results": {"notes": ["The relaxed crystal is itself among the listed phases, one from Alexandria.", "No lower state came from starting with parallel spins."]}, "run_times": {"relaxation_and_ground_state": ["The learned potential PET-MAD, first guess at the structure, which DFT may not use (7 atoms): 13 s on 4 vCPUs (AMD EPYC).", "r²SCAN single point, 5 runs (7 atoms): from 6 s (336 k-points, spin-polarised, light settings) to 19 s (972 k-points) on 4 vCPUs (AMD EPYC), summing to 52 s.", "r²SCAN relaxation, 2 runs (7 atoms): 9 s (400 k-points, 5 steps) and 11 s (972 k-points, 4 steps) on 16 vCPUs (AMD EPYC).", "r²SCAN single point with band energies (7 atoms, 400 k-points, bands at 352 k-points): 8 s on 16 vCPUs (AMD EPYC).", "Together these used 12 vCPU-minutes."]}}